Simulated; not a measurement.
{"film": "amorphous In–Ga–Zn oxide (In:Ga:Zn = 1:3:2)", "defect": "one added H", "method": "Plane-wave PAW DFT in VASP 6.6.1, with the potentials In_d, Ga_d_GW, Zn, O and H, at 450 eV, in a periodic amorphous cell of about 72 metal atoms, made self-consistent at the one k-point (¼, ¼, ¼). Each run begins with a rough one in PBEsol, which in a charged cell gives a BRMIX warning, as it starts from neutral atoms. Every run is a single point at a structure that r²SCAN relaxed in our DFT code, in a cell that a learned potential had quenched. A defect's structure is a minimum from a search about one site. It needn't be the lowest there, nor its charge the stable one. The cell has one defect for about 100 O, and a uniform background cancels any charge. Its O are matched to the perfect film's by the least movement, which also names any vacant site, and a distance from the defect is from the nearest of that site and its H. r²SCAN and LAK are meta-GGAs, and HSE06 is a screened hybrid. A hyperfine coupling, as ESR or ENDOR sees it, is between the cell's one unpaired electron and a nucleus, with the atoms at rest, scalar relativity and no spin–orbit coupling. It has an isotropic (Fermi contact) part and a dipolar one, and its principal values include both. The core's polarisation is included for O, and left out for the metals. The nuclear g-factors are 5.586 for ¹H, −0.758 for ¹⁷O, 1.231 for ¹¹⁵In, 1.344 for ⁶⁹Ga and 0.350 for ⁶⁷Zn, from PySCF's table. An atom's spin is that within its own sphere, so the atoms' spins add up to less than one, and H's small sphere holds only about 37% of a neutral H atom's. The spread is the share of the atoms over which the spin lies, by the participation ratio of their spins' sizes. The pattern's standard deviation is that in field of all the ESR lines together, resolved splittings included, from the couplings of all the cell's In, Ga and H, taken as those isotopes, over all directions, at a g of 2 and in a much greater field. It isn't one line's width, and where one nucleus gives most of it, ESR may see separate lines. In, Ga and Zn count as bonded to O within 2.65, 2.35 and 2.5 Å, and to H within 2.45, 2.2 and 2.25, and H to O within 1.3.", "film's_making": "The film is modelled by 8 cubic, periodic and stoichiometric cells of 168 atoms, with no surface and no hydrogen of their own. A learned potential cooled each from a melt, at 10 K/ps from 1,900 to 700 K, at no pressure. r²SCAN relaxed the cells to zero pressure, though a cube keeps a shear stress of about 1 GPa, and aged them: it put a vacancy (neutral, and +2) or a proton at each O, or a hydride beside each metal atom, relaxed, undid that and relaxed again, and kept any form that was over 0.04 eV lower with no O–O or metal–metal bond. A wider search can still find lower ones. A sputtered or ALD film isn't made so, and its structure may differ.", "known_errors": "Such a form is almost never the stable one, and many sites have none. Of about 2,100, 99% lay over the mean of the two neighbouring charges in HSE06, and a neutral H atom by 1.7 to 3.2 eV. In eight small radicals in r²SCAN, each element's largest principal values were on average within 3% of those of PySCF with all electrons. In another, whose spin lies in a p orbital of O, r²SCAN's isotropic part there was 50% too large, and HSE06's 4%. At a Zn with spin in its d shell, the core's term that is left out can exceed the isotropic coupling. In six defects' cells in r²SCAN, four k-points moved the largest isotropic coupling by at most 3%, though in three the gap closed, so a larger cell, which wasn't tried, might not hold the electron so. LAK's and HSE06's values are at r²SCAN's structure, and would differ at their own. No second code has repeated a film.", "lab_check": "Against the largest principal values at ten nuclei, of interstitial Zn in ZnSe, H in CaF₂, muonium in MgO and the radicals ZnH, GaO and InO, HSE06's median miss was 5%, with eight within 30%, which passes our bars of 15% and three quarters. r²SCAN's was 5%, and LAK's 6%. But the only Ga and In among them, in GaO and InO, were 46 and 68% too small in HSE06, 30 and 44% in r²SCAN, and 10 and 12% in LAK. We found no measured coupling of a vacancy, or in a film.", "series": "Hyperfine couplings: added H atoms in amorphous In–Ga–Zn oxide (In:Ga:Zn = 1:3:2)", "cell": {"name": "cell 5, site 123", "atoms_with_no_defect": "In12 Ga36 Zn24 O96", "side_Å": 12.89, "film's_density_g/cm³": 5.48}, "charge": "0", "hydrogen_is": "H on metal", "about_this_form": ["This form is a minimum in r²SCAN, but not in HSE06. Relaxing it in HSE06 in our DFT code led to another structure, with a move of 2.5 Å and a formation energy about 2.2 eV lower, whose highest electron lies in the conduction band. All values here, HSE06's included, are at r²SCAN's structure."], "electrons": "one fewer than O²⁻, OH⁻, H⁻ and H₂ need, as with a neutral H atom or a hole on O", "spin's_spread": {"r²SCAN": 0.029, "LAK": 0.029, "HSE06": 0.027}, "atom_with_the_most_spin_in_its_sphere": {"r²SCAN": "H 168", "LAK": "H 168", "HSE06": "H 168"}, "nuclei,_which_are_any_H_and_the_atoms_with_the_most_spin_or_contact_density": [{"nucleus": "¹H of atom 168", "neighbours_(and_how_many_O_each_metal_has)": "Zn at 1.94 Å (4 O), In at 2.17 Å (5 O); nearest O at 2.21 and 2.25 Å", "spin_in_s,_p_and_d": {"r²SCAN": "0.264 0.001 0.000", "LAK": "0.265 0.001 0.000", "HSE06": "0.278 0.000 0.000"}, "isotropic_coupling_MHz": {"HSE06": 1059}, "principal_values_MHz": {"HSE06": [1055, 1060, 1062]}}, {"nucleus": "¹⁷O of atom 145", "neighbours_(and_how_many_O_each_metal_has)": "Ga at 1.87 Å (5 O), Zn at 1.96 Å (4 O), In at 2.11 Å (5 O); H at 2.25 Å", "from_the_defect_Å": 2.25, "in_the_perfect_film": "Ga at 1.82 Å (4 O), Zn at 1.94 Å (4 O), In at 2.08 Å (5 O)", "moved_from_there_Å": 0.4, "spin_in_s,_p_and_d": {"r²SCAN": "0.005 0.153 0.000", "LAK": "0.005 0.166 0.000", "HSE06": "0.005 0.151 0.000"}, "isotropic_coupling_MHz": {"HSE06": -30}, "principal_values_MHz": {"HSE06": [0, -1, -89]}}, {"nucleus": "¹⁷O of atom 74", "neighbours_(and_how_many_O_each_metal_has)": "Ga at 1.87 Å (4 O), Ga at 1.95 Å (5 O), In at 2.25 Å (5 O); H at 2.21 Å", "from_the_defect_Å": 2.21, "in_the_perfect_film": "Ga at 1.88 Å (4 O), Ga at 1.96 Å (5 O), In at 2.20 Å (5 O), Zn at 2.37 Å (5 O)", "moved_from_there_Å": 0.23, "spin_in_s,_p_and_d": {"r²SCAN": "0.005 0.117 0.000", "LAK": "0.006 0.126 0.000", "HSE06": "0.006 0.112 0.000"}, "isotropic_coupling_MHz": {"HSE06": -41.1}, "principal_values_MHz": {"HSE06": [-18.8, -18.9, -85.6]}}, {"nucleus": "⁶⁷Zn of atom 64", "from_the_defect_Å": 1.94, "moved_from_there_Å": 0.09, "spin_in_s,_p_and_d": {"r²SCAN": "-0.004 0.001 0.025", "LAK": "-0.004 0.001 0.025", "HSE06": "-0.004 0.003 0.021"}, "isotropic_coupling_MHz": {"HSE06": -16.9}, "principal_values_MHz": {"HSE06": [-9.5, -19.6, -21.7]}}, {"nucleus": "⁶⁹Ga of atom 35", "from_the_defect_Å": 2.2, "in_the_perfect_film": "O at 1.82, 1.84, 1.88 and 1.90 Å; nearest metal Zn at 3.04 Å", "moved_from_there_Å": 0.33, "spin_in_s,_p_and_d": {"r²SCAN": "-0.006 -0.007 0.002", "LAK": "-0.007 -0.008 0.001", "HSE06": "-0.007 -0.008 0.002"}, "isotropic_coupling_MHz": {"HSE06": -121}, "principal_values_MHz": {"HSE06": [-119, -121, -124]}}, {"nucleus": "¹¹⁵In of atom 3", "neighbours": "O at 2.11, 2.15, 2.15, 2.19 and 2.25 Å; H at 2.17 Å; nearest metal Ga at 2.99 Å", "from_the_defect_Å": 2.17, "in_the_perfect_film": "O at 2.08, 2.14, 2.16, 2.19 and 2.20 Å; nearest metal Ga at 2.98 Å", "moved_from_there_Å": 0.07, "spin_in_s,_p_and_d": {"r²SCAN": "-0.008 -0.006 0.004", "LAK": "-0.008 -0.007 0.003", "HSE06": "-0.009 -0.006 0.005"}, "isotropic_coupling_MHz": {"HSE06": -231}, "principal_values_MHz": {"HSE06": [-224, -231, -237]}}, {"nucleus": "⁶⁹Ga of atom 27", "neighbours": "O at 1.81, 1.87, 1.88 and 1.88 Å; nearest metal Zn at 2.89 Å", "from_the_defect_Å": 3.08, "in_the_perfect_film": "O at 1.81, 1.87, 1.88 and 1.88 Å; nearest metal Zn at 2.81 Å", "moved_from_there_Å": 0.03, "spin_in_s,_p_and_d": {"r²SCAN": "-0.001 -0.003 0.003", "LAK": "-0.002 -0.003 0.003", "HSE06": "-0.001 -0.002 0.002"}, "isotropic_coupling_MHz": {"HSE06": -20.5}, "principal_values_MHz": {"HSE06": [-19.7, -20.4, -21.5]}}], "ESR_pattern's_standard_deviation_mT": {"whole": {"r²SCAN": 29.1, "LAK": 27.5, "HSE06": 30.7}, "without_the_nucleus_that_adds_most": {"r²SCAN": 19.0, "LAK": 18.9, "HSE06": 19.6}}, "run_times": ["r²SCAN single point with spin, and hyperfine couplings, in VASP (169 atoms): 1,563 s on 16 vCPUs (Intel Xeon).", "LAK single point with spin, and hyperfine couplings, in VASP (169 atoms): 1,211 s on 16 vCPUs (Intel Xeon).", "HSE06 single point with spin, and hyperfine couplings, in VASP (169 atoms): 3,835 s on 32 vCPUs (Intel Xeon)."]}